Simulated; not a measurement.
{"formula": "C15H9Cl2NO3", "space_group": "P-1", "property": "band gap", "method": {"name": "HSE06, without phonons or spin–orbit coupling, but for the values that name the coupling", "program": "dft", "known_error": ""}, "notes": ["HSE06's band edges were sought on its k-mesh, at points where the ground state's bands lie at or near their edges, and where its own levels pointed to a narrower gap. So a place that symmetry doesn't fix is usually taken from those bands, and is only rough.", "Coordinates of k are in the reciprocal axes of the conventional cell."], "values": {"band_gap_eV": 2.71, "gap_type": "indirect", "valence_top_at": "zone-boundary point k = (0, 0.5, 0)", "conduction_bottom_at": "zone-boundary point k = (0.5, 0, 0.5)", "least_direct_gap_eV": 2.9, "least_direct_gap_at": "near k = (0.1, −0.45, 0.22)", "band_gap_with_spin_orbit_eV": 2.71}, "structure": {"cell": {"a": 7.09, "b": 8.595, "c": 11.556, "alpha": 89.66, "beta": 79.87, "gamma": 66.51}, "sites": [["C", "2i", 0.1353, 0.0084, 0.1548], ["C", "2i", 0.1442, 0.0237, 0.2734], ["C", "2i", 0.168, 0.852, 0.1054], ["C", "2i", 0.1829, 0.8861, 0.3428], ["C", "2i", 0.21, 0.7074, 0.1709], ["C", "2i", 0.2158, 0.7301, 0.2908], ["C", "2i", 0.2517, 0.5424, 0.1185], ["C", "2i", 0.2505, 0.5014, 0.0062], ["C", "2i", 0.2727, 0.3164, 0.647], ["C", "2i", 0.272, 0.3767, 0.7585], ["C", "2i", 0.302, 0.1489, 0.626], ["C", "2i", 0.3045, 0.2683, 0.8505], ["C", "2i", 0.3095, 0.3215, 0.9723], ["C", "2i", 0.3303, 0.0436, 0.7191], ["C", "2i", 0.3348, 0.0992, 0.8302], ["H", "2i", 0.1103, 0.1168, 0.1025], ["H", "2i", 0.1682, 0.8392, 0.0121], ["H", "2i", 0.1925, 0.8974, 0.4346], ["H", "2i", 0.2124, 0.5949, 0.9413], ["H", "2i", 0.2508, 0.5078, 0.7714], ["H", "2i", 0.2503, 0.4009, 0.5761], ["H", "2i", 0.2935, 0.4374, 0.1751], ["H", "2i", 0.3006, 0.101, 0.5401], ["H", "2i", 0.366, 0.0131, 0.8999], ["O", "2i", 0.3415, 0.7861, 0.7852], ["O", "2i", 0.3623, 0.2122, 0.043], ["O", "2i", 0.3746, 0.8146, 0.5973], ["N", "2i", 0.3514, 0.8689, 0.6992], ["Cl", "2i", 0.1101, 0.218, 0.3355], ["Cl", "2i", 0.2729, 0.5606, 0.3791]], "relaxed_in": "r²SCAN+rVV10", "starting_structure": "a measured one from the Crystallography Open Database"}, "ground_state": {"method": "r²SCAN+rVV10", "program": "dft", "energy_above_hull_meV_per_atom": 398, "band_gap_eV": 2.01, "magnetic_order": "none"}, "notes_on_the_results": {"notes": ["Spin–orbit coupling doesn't change the gap in r²SCAN on this structure, and so is taken not to change HSE06's."]}, "run_times": {"this_property": ["HSE06 single point with band energies (60 atoms, 18 k-points, bands at 7 k-points): 67 s on 32 vCPUs (Intel Xeon).", "r²SCAN single point, 2 runs (60 atoms): 13 s (18 k-points) and 45 s (80 k-points) on 16 vCPUs (Intel Xeon).", "r²SCAN single point with band energies, 3 runs (60 atoms, 18 k-points): from 16 s (bands at 15 k-points) to 37 s (bands at 95 k-points) on 16 vCPUs (Intel Xeon), summing to 77 s.", "r²SCAN+SOC single point with band energies (60 atoms, 18 k-points, with a search for the band edges over many further k-points): 65 s on 16 vCPUs (Intel Xeon).", "Together these used 89 vCPU-minutes.", "Of these, the runs added for a study of the band edges with spin–orbit coupling (methods run: r²SCAN, r²SCAN+SOC) used 53 vCPU-minutes.", "A calculation may also rest on runs that weren't added for it."]}}